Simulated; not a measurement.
{"series": "Ions by the loss of X from NbF4X, in the gas", "what_changes": "the ligand X", "about": "These values are gathered from the members' own records, and the series may have further members that aren't given here. A pair of members is compared in the methods that have both. The methods disagree on it if two put it in opposite orders, each by more than any stated margin, and it's otherwise too close to tell if one is within that margin. Signs are counted likewise. A percentage is null where the mean size is within the margin. Agreement between methods doesn't show that they're right.", "quantities": [{"quantity": "the threshold at 0 K of dissociative attachment, with the electron on what is lost, in eV", "methods_and_checks": ["A threshold is the least energy that an electron has to bring for the parts at rest, with no barrier or resonance calculated, and a negative one means that the step gives out energy. Single points in PySCF, in a triple-zeta basis with diffuse functions (quadruple zeta for CCSD(T)), on ωB97X-D3(BJ) structures, with a shared spin–orbit shift and, unless the value is vertical, zero-point energy. A member may never have been made. Each ion has the lowest form that any start reached. Other isomers weren't searched for, and may lie lower. Thresholds of attachment aren't checked against measurements."], "members": [{"member": "e⁻ + NbEtF4 → NbF4 + C2H5⁻ (X = Et)", "ωB97M-V": 2.41, "PBE0-D3(BJ)": 2.53, "r²SCAN-D4": 2.63, "B2GP-PLYP-D3(BJ)": 2.58, "CCSD(T)": 2.5}, {"member": "e⁻ + Nb(iPr)F4 → NbF4 + iPr⁻ (X = iPr, isopropyl)", "ωB97M-V": 2.35, "PBE0-D3(BJ)": 2.43, "r²SCAN-D4": 2.51, "B2GP-PLYP-D3(BJ)": 2.52}, {"member": "e⁻ + Nb(tBu)F4 → NbF4 + tBu⁻ (X = tBu, tert-butyl)", "ωB97M-V": 2.1, "PBE0-D3(BJ)": 2.13, "r²SCAN-D4": 2.19, "B2GP-PLYP-D3(BJ)": 2.25}, {"member": "e⁻ + Nb(vinyl)F4 → NbF4 + C2H3⁻ (X = vinyl, vinyl)", "ωB97M-V": 1.97, "PBE0-D3(BJ)": 2.13, "r²SCAN-D4": 2.25, "B2GP-PLYP-D3(BJ)": 2.2, "CCSD(T)": 2.1}, {"member": "e⁻ + NbPhF4 → NbF4 + Ph⁻ (X = Ph)", "ωB97M-V": 1.65, "PBE0-D3(BJ)": 1.83, "r²SCAN-D4": 1.95, "B2GP-PLYP-D3(BJ)": 1.92}, {"member": "e⁻ + Nb(SiH3)F4 → NbF4 + SiH3⁻ (X = SiH3, silyl)", "ωB97M-V": 0.31, "PBE0-D3(BJ)": 0.41, "r²SCAN-D4": 0.52, "B2GP-PLYP-D3(BJ)": 0.59, "CCSD(T)": 0.44}, {"member": "e⁻ + Nb(SiMe3)F4 → NbF4 + SiMe3⁻ (X = SiMe3, trimethylsilyl)", "ωB97M-V": 1.12, "PBE0-D3(BJ)": 1.23, "r²SCAN-D4": 1.32, "B2GP-PLYP-D3(BJ)": 1.34}, {"member": "e⁻ + NbF5 → NbF4 + F⁻ (X = F)", "ωB97M-V": 1.9, "PBE0-D3(BJ)": 1.96, "r²SCAN-D4": 2.23, "B2GP-PLYP-D3(BJ)": 1.95, "CCSD(T)": 1.98}, {"member": "e⁻ + NbF4Cl → NbF4 + Cl⁻ (X = Cl)", "ωB97M-V": -0.06, "PBE0-D3(BJ)": 0.07, "r²SCAN-D4": 0.29, "B2GP-PLYP-D3(BJ)": 0.13, "CCSD(T)": 0.09}, {"member": "e⁻ + NbF4(NCO) → NbF4 + NCO⁻ (X = NCO, isocyanato)", "ωB97M-V": 0.25, "PBE0-D3(BJ)": 0.42, "r²SCAN-D4": 0.63, "B2GP-PLYP-D3(BJ)": 0.42, "CCSD(T)": 0.3}, {"member": "e⁻ + NbF4(NHMe) → NbF4 + NHMe⁻ (X = NHMe, methylamido)", "ωB97M-V": 2.85, "PBE0-D3(BJ)": 2.93, "r²SCAN-D4": 3.05, "B2GP-PLYP-D3(BJ)": 3.06, "CCSD(T)": 2.99}, {"member": "e⁻ + NbF4(NHtBu) → NbF4 + NHtBu⁻ (X = NHtBu, tert-butylamido)", "ωB97M-V": 2.53, "PBE0-D3(BJ)": 2.62, "r²SCAN-D4": 2.69, "B2GP-PLYP-D3(BJ)": 2.75}, {"member": "e⁻ + NbF4(NEtMe) → NbF4 + NEtMe⁻ (X = NEtMe, ethylmethylamido)", "ωB97M-V": 2.41, "PBE0-D3(BJ)": 2.48, "r²SCAN-D4": 2.57, "B2GP-PLYP-D3(BJ)": 2.67}, {"member": "e⁻ + NbF4(OiPr) → NbF4 + OiPr⁻ (X = OiPr, isopropoxo)", "ωB97M-V": 2.23, "PBE0-D3(BJ)": 2.27, "r²SCAN-D4": 2.4, "B2GP-PLYP-D3(BJ)": 2.44}, {"member": "e⁻ + NbF4(OtBu) → NbF4 + OtBu⁻ (X = OtBu, tert-butoxo)", "ωB97M-V": 2.25, "PBE0-D3(BJ)": 2.31, "r²SCAN-D4": 2.43, "B2GP-PLYP-D3(BJ)": 2.48}], "agreement": {"margin": 0.05, "all methods": {"on_each_member's_sign": {"agree": 14, "disagree": 1}, "on_each_pair's_order": {"agree": 96, "disagree": 3, "too_close_to_tell": 6}}, "PBE0-D3(BJ) against ωB97M-V": {"on_each_member's_sign": {"agree": 14, "disagree": 1}, "on_each_pair's_order": {"agree": 100, "disagree": 0, "too_close_to_tell": 5}, "mean_difference": 0.0987, "mean_absolute_difference_as_percent_of_the_mean_size": 5.6, "mean_absolute_difference_in_changes_between_members_as_percent_of_their_mean_size": 5.4}, "r²SCAN-D4 against ωB97M-V": {"on_each_member's_sign": {"agree": 14, "disagree": 1}, "on_each_pair's_order": {"agree": 99, "disagree": 2, "too_close_to_tell": 4}, "mean_difference": 0.226, "mean_absolute_difference_as_percent_of_the_mean_size": 12.8, "mean_absolute_difference_in_changes_between_members_as_percent_of_their_mean_size": 9.5}, "B2GP-PLYP-D3(BJ) against ωB97M-V": {"on_each_member's_sign": {"agree": 14, "disagree": 1}, "on_each_pair's_order": {"agree": 100, "disagree": 0, "too_close_to_tell": 5}, "mean_difference": 0.202, "mean_absolute_difference_as_percent_of_the_mean_size": 11.5, "mean_absolute_difference_in_changes_between_members_as_percent_of_their_mean_size": 6.2}, "CCSD(T) against ωB97M-V": {"on_each_member's_sign": {"agree": 6, "disagree": 1}, "on_each_pair's_order": {"agree": 21, "disagree": 0}, "mean_difference": 0.11, "mean_absolute_difference_as_percent_of_the_mean_size": 7.9, "mean_absolute_difference_in_changes_between_members_as_percent_of_their_mean_size": 3.1}}}, {"quantity": "the threshold at 0 K of dissociative ionisation, in eV", "methods_and_checks": ["A threshold is the least energy that an electron has to bring for the parts at rest, with no barrier or resonance calculated, and a negative one means that the step gives out energy. Single points in PySCF, in a triple-zeta basis with diffuse functions (quadruple zeta for CCSD(T)), on ωB97X-D3(BJ) structures, with a shared spin–orbit shift and, unless the value is vertical, zero-point energy. A member may never have been made. Each ion has the lowest form that any start reached. Other isomers weren't searched for, and may lie lower. The check that follows covers only the members that are marked as within it. On 16 measured thresholds of dissociative ionisation (of halomethanes, three hydrides and three carbonyls), ωB97M-V is off by a mean of 0.25 eV (2.1%), which passes the limit of 3% that was set beforehand, as do its trends."], "members": [{"member": "e⁻ + NbEtF4 → NbF4⁺ + C2H5 + 2 e⁻ (X = Et)", "ωB97M-V": 10.42, "PBE0-D3(BJ)": 10.33, "r²SCAN-D4": 10.19, "B2GP-PLYP-D3(BJ)": 10.4, "CCSD(T)": 10.48}, {"member": "e⁻ + Nb(iPr)F4 → NbF4⁺ + iPr + 2 e⁻ (X = iPr, isopropyl)", "ωB97M-V": 10.31, "PBE0-D3(BJ)": 10.21, "r²SCAN-D4": 10.08, "B2GP-PLYP-D3(BJ)": 10.34}, {"member": "e⁻ + Nb(tBu)F4 → NbF4⁺ + tBu + 2 e⁻ (X = tBu, tert-butyl)", "ωB97M-V": 10.21, "PBE0-D3(BJ)": 10.07, "r²SCAN-D4": 9.96, "B2GP-PLYP-D3(BJ)": 10.28}, {"member": "e⁻ + Nb(vinyl)F4 → NbF4⁺ + C2H3 + 2 e⁻ (X = vinyl, vinyl)", "ωB97M-V": 10.92, "PBE0-D3(BJ)": 10.84, "r²SCAN-D4": 10.71, "B2GP-PLYP-D3(BJ)": 10.96, "CCSD(T)": 10.97}, {"member": "e⁻ + NbPhF4 → NbF4⁺ + Ph + 2 e⁻ (X = Ph)", "ωB97M-V": 11.02, "PBE0-D3(BJ)": 10.93, "r²SCAN-D4": 10.8, "B2GP-PLYP-D3(BJ)": 11.14}, {"member": "e⁻ + Nb(SiH3)F4 → NbF4⁺ + SiH3 + 2 e⁻ (X = SiH3, silyl)", "ωB97M-V": 10.01, "PBE0-D3(BJ)": 9.92, "r²SCAN-D4": 9.79, "B2GP-PLYP-D3(BJ)": 10.0, "CCSD(T)": 10.02}, {"member": "e⁻ + Nb(SiMe3)F4 → NbF4⁺ + SiMe3 + 2 e⁻ (X = SiMe3, trimethylsilyl)", "ωB97M-V": 10.29, "PBE0-D3(BJ)": 10.14, "r²SCAN-D4": 10.0, "B2GP-PLYP-D3(BJ)": 10.27}, {"member": "e⁻ + NbF5 → NbF4⁺ + F + 2 e⁻ (X = F)", "ωB97M-V": 13.48, "PBE0-D3(BJ)": 13.37, "r²SCAN-D4": 13.52, "B2GP-PLYP-D3(BJ)": 13.47, "CCSD(T)": 13.52}, {"member": "e⁻ + NbF4Cl → NbF4⁺ + Cl + 2 e⁻ (X = Cl)", "ωB97M-V": 11.78, "PBE0-D3(BJ)": 11.78, "r²SCAN-D4": 11.86, "B2GP-PLYP-D3(BJ)": 11.8, "CCSD(T)": 11.81}, {"member": "e⁻ + NbF4(NCO) → NbF4⁺ + NCO + 2 e⁻ (X = NCO, isocyanato)", "ωB97M-V": 11.99, "PBE0-D3(BJ)": 12.02, "r²SCAN-D4": 11.97, "B2GP-PLYP-D3(BJ)": 12.17, "CCSD(T)": 12.07}, {"member": "e⁻ + NbF4(NHMe) → NbF4⁺ + NHMe + 2 e⁻ (X = NHMe, methylamido)", "ωB97M-V": 11.49, "PBE0-D3(BJ)": 11.39, "r²SCAN-D4": 11.3, "B2GP-PLYP-D3(BJ)": 11.58, "CCSD(T)": 11.63}, {"member": "e⁻ + NbF4(NHtBu) → NbF4⁺ + NHtBu + 2 e⁻ (X = NHtBu, tert-butylamido)", "ωB97M-V": 11.52, "PBE0-D3(BJ)": 11.42, "r²SCAN-D4": 11.32, "B2GP-PLYP-D3(BJ)": 11.64}, {"member": "e⁻ + NbF4(NEtMe) → NbF4⁺ + NEtMe + 2 e⁻ (X = NEtMe, ethylmethylamido)", "ωB97M-V": 11.23, "PBE0-D3(BJ)": 11.16, "r²SCAN-D4": 11.07, "B2GP-PLYP-D3(BJ)": 11.4}, {"member": "e⁻ + NbF4(OiPr) → NbF4⁺ + OiPr + 2 e⁻ (X = OiPr, isopropoxo)", "ωB97M-V": 12.21, "PBE0-D3(BJ)": 12.08, "r²SCAN-D4": 12.07, "B2GP-PLYP-D3(BJ)": 12.37}, {"member": "e⁻ + NbF4(OtBu) → NbF4⁺ + OtBu + 2 e⁻ (X = OtBu, tert-butoxo)", "ωB97M-V": 12.28, "PBE0-D3(BJ)": 12.16, "r²SCAN-D4": 12.13, "B2GP-PLYP-D3(BJ)": 12.47}], "agreement": {"margin": 0.05, "all methods": {"on_each_member's_sign": {"agree": 15, "disagree": 0}, "on_each_pair's_order": {"agree": 102, "disagree": 0, "too_close_to_tell": 3}}, "PBE0-D3(BJ) against ωB97M-V": {"on_each_member's_sign": {"agree": 15, "disagree": 0}, "on_each_pair's_order": {"agree": 103, "disagree": 0, "too_close_to_tell": 2}, "mean_difference": -0.0893, "mean_absolute_difference_as_percent_of_the_mean_size": 0.8, "mean_absolute_difference_in_changes_between_members_as_percent_of_their_mean_size": 4.5}, "r²SCAN-D4 against ωB97M-V": {"on_each_member's_sign": {"agree": 15, "disagree": 0}, "on_each_pair's_order": {"agree": 102, "disagree": 0, "too_close_to_tell": 3}, "mean_difference": -0.159, "mean_absolute_difference_as_percent_of_the_mean_size": 1.6, "mean_absolute_difference_in_changes_between_members_as_percent_of_their_mean_size": 10.4}, "B2GP-PLYP-D3(BJ) against ωB97M-V": {"on_each_member's_sign": {"agree": 15, "disagree": 0}, "on_each_pair's_order": {"agree": 102, "disagree": 0, "too_close_to_tell": 3}, "mean_difference": 0.0753, "mean_absolute_difference_as_percent_of_the_mean_size": 0.7, "mean_absolute_difference_in_changes_between_members_as_percent_of_their_mean_size": 8.1}, "CCSD(T) against ωB97M-V": {"on_each_member's_sign": {"agree": 7, "disagree": 0}, "on_each_pair's_order": {"agree": 21, "disagree": 0}, "mean_difference": 0.0586, "mean_absolute_difference_as_percent_of_the_mean_size": 0.5, "mean_absolute_difference_in_changes_between_members_as_percent_of_their_mean_size": 3.5}}}, {"quantity": "the threshold at 0 K of dissociative attachment, with the electron on what remains, in eV", "methods_and_checks": ["A threshold is the least energy that an electron has to bring for the parts at rest, with no barrier or resonance calculated, and a negative one means that the step gives out energy. Single points in PySCF, in a triple-zeta basis with diffuse functions (quadruple zeta for CCSD(T)), on ωB97X-D3(BJ) structures, with a shared spin–orbit shift and, unless the value is vertical, zero-point energy. A member may never have been made. Each ion has the lowest form that any start reached. Other isomers weren't searched for, and may lie lower. Thresholds of attachment aren't checked against measurements."], "members": [{"member": "e⁻ + NbEtF4 → NbF4⁻ + C2H5 (X = Et)", "ωB97M-V": 0.5, "PBE0-D3(BJ)": 0.77, "r²SCAN-D4": 0.87, "B2GP-PLYP-D3(BJ)": 0.65, "CCSD(T)": 0.55}, {"member": "e⁻ + Nb(iPr)F4 → NbF4⁻ + iPr (X = iPr, isopropyl)", "ωB97M-V": 0.4, "PBE0-D3(BJ)": 0.65, "r²SCAN-D4": 0.76, "B2GP-PLYP-D3(BJ)": 0.58}, {"member": "e⁻ + Nb(tBu)F4 → NbF4⁻ + tBu (X = tBu, tert-butyl)", "ωB97M-V": 0.3, "PBE0-D3(BJ)": 0.52, "r²SCAN-D4": 0.64, "B2GP-PLYP-D3(BJ)": 0.52}, {"member": "e⁻ + Nb(vinyl)F4 → NbF4⁻ + C2H3 (X = vinyl, vinyl)", "ωB97M-V": 1.01, "PBE0-D3(BJ)": 1.28, "r²SCAN-D4": 1.39, "B2GP-PLYP-D3(BJ)": 1.21, "CCSD(T)": 1.04}, {"member": "e⁻ + NbPhF4 → NbF4⁻ + Ph (X = Ph)", "ωB97M-V": 1.11, "PBE0-D3(BJ)": 1.38, "r²SCAN-D4": 1.48, "B2GP-PLYP-D3(BJ)": 1.39}, {"member": "e⁻ + Nb(SiH3)F4 → NbF4⁻ + SiH3 (X = SiH3, silyl)", "ωB97M-V": 0.09, "PBE0-D3(BJ)": 0.36, "r²SCAN-D4": 0.47, "B2GP-PLYP-D3(BJ)": 0.25, "CCSD(T)": 0.09}, {"member": "e⁻ + Nb(SiMe3)F4 → NbF4⁻ + SiMe3 (X = SiMe3, trimethylsilyl)", "ωB97M-V": 0.38, "PBE0-D3(BJ)": 0.58, "r²SCAN-D4": 0.68, "B2GP-PLYP-D3(BJ)": 0.52}, {"member": "e⁻ + NbF5 → NbF4⁻ + F (X = F)", "ωB97M-V": 3.57, "PBE0-D3(BJ)": 3.81, "r²SCAN-D4": 4.19, "B2GP-PLYP-D3(BJ)": 3.72, "CCSD(T)": 3.6}, {"member": "e⁻ + NbF4Cl → NbF4⁻ + Cl (X = Cl)", "ωB97M-V": 1.87, "PBE0-D3(BJ)": 2.22, "r²SCAN-D4": 2.54, "B2GP-PLYP-D3(BJ)": 2.05, "CCSD(T)": 1.88}, {"member": "e⁻ + NbF4(NCO) → NbF4⁻ + NCO (X = NCO, isocyanato)", "ωB97M-V": 2.08, "PBE0-D3(BJ)": 2.46, "r²SCAN-D4": 2.65, "B2GP-PLYP-D3(BJ)": 2.42, "CCSD(T)": 2.15}, {"member": "e⁻ + NbF4(NHMe) → NbF4⁻ + NHMe (X = NHMe, methylamido)", "ωB97M-V": 1.58, "PBE0-D3(BJ)": 1.84, "r²SCAN-D4": 1.98, "B2GP-PLYP-D3(BJ)": 1.83, "CCSD(T)": 1.7}, {"member": "e⁻ + NbF4(NHtBu) → NbF4⁻ + NHtBu (X = NHtBu, tert-butylamido)", "ωB97M-V": 1.61, "PBE0-D3(BJ)": 1.86, "r²SCAN-D4": 1.99, "B2GP-PLYP-D3(BJ)": 1.89}, {"member": "e⁻ + NbF4(NEtMe) → NbF4⁻ + NEtMe (X = NEtMe, ethylmethylamido)", "ωB97M-V": 1.32, "PBE0-D3(BJ)": 1.6, "r²SCAN-D4": 1.74, "B2GP-PLYP-D3(BJ)": 1.65}, {"member": "e⁻ + NbF4(OiPr) → NbF4⁻ + OiPr (X = OiPr, isopropoxo)", "ωB97M-V": 2.29, "PBE0-D3(BJ)": 2.53, "r²SCAN-D4": 2.74, "B2GP-PLYP-D3(BJ)": 2.62}, {"member": "e⁻ + NbF4(OtBu) → NbF4⁻ + OtBu (X = OtBu, tert-butoxo)", "ωB97M-V": 2.37, "PBE0-D3(BJ)": 2.6, "r²SCAN-D4": 2.81, "B2GP-PLYP-D3(BJ)": 2.71}], "agreement": {"margin": 0.05, "all methods": {"on_each_member's_sign": {"agree": 15, "disagree": 0}, "on_each_pair's_order": {"agree": 102, "disagree": 0, "too_close_to_tell": 3}}, "PBE0-D3(BJ) against ωB97M-V": {"on_each_member's_sign": {"agree": 15, "disagree": 0}, "on_each_pair's_order": {"agree": 103, "disagree": 0, "too_close_to_tell": 2}, "mean_difference": 0.265, "mean_absolute_difference_as_percent_of_the_mean_size": 19.4, "mean_absolute_difference_in_changes_between_members_as_percent_of_their_mean_size": 4.4}, "r²SCAN-D4 against ωB97M-V": {"on_each_member's_sign": {"agree": 15, "disagree": 0}, "on_each_pair's_order": {"agree": 102, "disagree": 0, "too_close_to_tell": 3}, "mean_difference": 0.43, "mean_absolute_difference_as_percent_of_the_mean_size": 31.5, "mean_absolute_difference_in_changes_between_members_as_percent_of_their_mean_size": 10.1}, "B2GP-PLYP-D3(BJ) against ωB97M-V": {"on_each_member's_sign": {"agree": 15, "disagree": 0}, "on_each_pair's_order": {"agree": 102, "disagree": 0, "too_close_to_tell": 3}, "mean_difference": 0.235, "mean_absolute_difference_as_percent_of_the_mean_size": 17.2, "mean_absolute_difference_in_changes_between_members_as_percent_of_their_mean_size": 7.9}, "CCSD(T) against ωB97M-V": {"on_each_member's_sign": {"agree": 7, "disagree": 0}, "on_each_pair's_order": {"agree": 21, "disagree": 0}, "mean_difference": 0.0443, "mean_absolute_difference_as_percent_of_the_mean_size": 2.9, "mean_absolute_difference_in_changes_between_members_as_percent_of_their_mean_size": 3.5}}}]}